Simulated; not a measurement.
{"formula": "W2OF8", "space_group": "P1", "property": "band gap and magnetic moments under pressure", "method": {"name": "r²SCAN+U+rVV10 (U = 3 eV on W), from cells of slightly less and more volume with the shape and atoms relaxed, at 0 K", "program": "dft", "known_error": "In our tests of r²SCAN on nine mostly stiff crystals without moments, the gap's dE/d ln V was on average 1.0 eV from the measured one and its dE/dP 7 meV per GPa, though a soft crystal's error per GPa can be many times that, and those tests say nothing of a magnet's slopes."}, "notes": ["Its molecules, chains or layers are only weakly bound to one another, so the modulus, and any slope per GPa, is rough.", "The slopes leave out spin–orbit coupling, which can change them.", "The remaining notes are on the crystal's structure and ground state.", "The magnetic orders were compared without spin–orbit coupling, which is strong on W, and can change which is lowest.", "r²SCAN+U+rVV10 can choose the wrong magnetic order, or give one to a crystal that really has none.", "A U can give moments to a compound with one d electron that really has none, as it does the metal SrVO₃, and VO₂, whose ions really pair.", "With a U, an order of the d orbitals can distort a crystal far more than it really does."], "caution": "Some of these results are doubtful; see the notes after them.", "structure": {"cell": {"a": 4.843, "b": 4.854, "c": 6.525, "alpha": 85.09, "beta": 75.59, "gamma": 78.18}, "sites": [["W", "1a", 0, 0, 0], ["W", "1a", 0.113, 0.2393, 0.4952], ["O", "1a", 0.0647, 0.1158, 0.246], ["F", "1a", 0.1458, 0.3239, 0.7977], ["F", "1a", 0.2619, 0.5498, 0.3574], ["F", "1a", 0.3735, 0.8125, 0.9046], ["F", "1a", 0.4723, 0.0183, 0.4853], ["F", "1a", 0.6403, 0.2225, 0.0102], ["F", "1a", 0.7435, 0.4374, 0.5867], ["F", "1a", 0.8294, 0.7021, 0.1372], ["F", "1a", 0.9657, 0.9174, 0.6973]], "relaxed_in": "r²SCAN+U+rVV10 (U = 3 eV on W)", "starting_structure": "a calculated one from the Alexandria database"}, "values": {"gap_slope_with_pressure_meV_per_GPa": -45.7, "gap_slope_with_log_volume_eV": 0.97, "least_direct_gap_slope_with_log_volume_eV": 0.69, "log_moment_slope_with_log_volume": 0.06, "hydrostatic_bulk_modulus_GPa": 21.3}, "ground_state": {"method": "r²SCAN+U+rVV10", "program": "dft", "energy_above_hull_meV_per_atom": 36, "band_gap_eV": 1.79, "band_gap_with_spin_orbit_eV": 1.79, "magnetic_order": "antiferromagnetic"}, "notes_on_the_results": {"notes": ["With 2% less and more volume (steps of 0.02 in ln V), and the shape and atoms relaxed, in the same magnetic order, the pressure changes by +0.47 and −0.38 GPa, which is a bulk modulus of 21.3 GPa. Each 1% of volume changes a by 0.51%, b by 0.37% and c by 0.05%, and the angles too.", "The r²SCAN+U+rVV10 gap changes by −20 meV when squeezed and by +19 meV when stretched, so dE/d ln V is 0.97 eV and dE/dP is −45.7 meV per GPa.", "The least direct gap changes by −14 meV when squeezed and by +14 meV when stretched, so its dE/d ln V is 0.69 eV and its dE/dP is −32.3 meV per GPa.", "The integral of the spin density's size, which is 0.16 μB per atom, changes by −0.11% when squeezed and by +0.11% when stretched, so d ln m/d ln V is 0.06.", "A slope of under 1 eV in the volume is within the method's error, so even its sign is unsure.", "The remaining notes are on the crystal's structure and ground state.", "The crystal's relaxation began in space group Cm with 11 atoms in the primitive cell, and didn't keep that symmetry.", "A U works against bonds between atoms of Mo or W, and favours moments in their place. In this crystal, atoms of Mo or W have moments, and their polyhedra share edges or faces. Not all such neighbours really bond. But if these do, their moments, their couplings and the gap may be false, and a form with shorter bonds may be more stable. An oxide may also seem much more stable than it is: of 36 with such moments, the U lowered the energy above the hull in 28, and by over 100 meV per atom in 11.", "The gap in r²SCAN+U+rVV10 may be too narrow, but a U on Mo or W can also open a gap in a crystal that is really a metal."]}, "run_times": {"this_property": ["r²SCAN+U+rVV10 relaxation in a fixed cell, 9 runs (22 atoms, 144 k-points, spin-polarised): from 55 s (1 step) to 4.5 min (8 steps) on 16 vCPUs (AMD EPYC), summing to 25 min.", "r²SCAN+U+rVV10 single point with band energies, 3 runs (22 atoms, 144 k-points, bands at 84 k-points, spin-polarised): 51 to 75 s each on 16 vCPUs (AMD EPYC), summing to 3.1 min.", "Together these used 7.5 vCPU-hours."]}}